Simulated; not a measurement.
{"formula": "ZnTaNbO6", "space_group": "P2_12_12", "property": "electric field gradients and quadrupole couplings", "method": {"name": "r²SCAN", "program": "dft", "known_error": "In our tests on 74 crystals, 83 quadrupole couplings of various elements lay typically 10% from the measured ones, and within 25% four times in five, though small ones can be far off."}, "notes": ["The gradients are for atoms at rest. Vzz is the tensor's principal value of largest size. A coupling is the size of eQVzz/h, for the isotope's tabulated quadrupole moment Q (Stone, IAEA, INDC(NDS)-0833, 2021). A site's number counts its element's sites in the structure's order.", "Spin–orbit coupling is left out, which can move the gradients at and beside Ta. In our tests it moved some heavy elements' by next to nothing, and Bi's in Bi₂Se₃ by over half.", "The remaining notes are on the crystal's structure and ground state.", "In a wide-gap oxide of Ti, V, Nb, Ta, Mo or W, the gap in r²SCAN is typically 0 to 15% below the measured edge of absorption, by our tests."], "caution": "Some of these results are doubtful; see the notes after them.", "values": {"sites": {"Zn1": {"Vzz_1e21_V_per_m2": -2.05, "asymmetry": 0.82, "isotope": "67Zn", "quadrupole_coupling_size_MHz": 6.06, "highest_NQR_line_MHz": 1.65}, "Zn2": {"Vzz_1e21_V_per_m2": -1.7, "asymmetry": 0.49, "isotope": "67Zn", "quadrupole_coupling_size_MHz": 5.02, "highest_NQR_line_MHz": 1.44}, "Ta": {"Vzz_1e21_V_per_m2": 17.0, "asymmetry": 0.45, "isotope": "181Ta", "quadrupole_coupling_size_MHz": 1299, "highest_NQR_line_MHz": 273}, "Nb": {"Vzz_1e21_V_per_m2": 7.39, "asymmetry": 0.31, "Vzz_axis": "at 42° to its shortest bond (to O)", "isotope": "93Nb", "quadrupole_coupling_size_MHz": 57.1, "highest_NQR_line_MHz": 9.45}, "O1": {"Vzz_1e21_V_per_m2": 1.93, "asymmetry": 0.7, "isotope": "17O", "quadrupole_coupling_size_MHz": 1.2, "highest_NQR_line_MHz": 0.333}, "O2": {"Vzz_1e21_V_per_m2": 2.23, "asymmetry": 0.79, "isotope": "17O", "quadrupole_coupling_size_MHz": 1.38, "highest_NQR_line_MHz": 0.377}, "O3": {"Vzz_1e21_V_per_m2": -3.55, "asymmetry": 0.56, "isotope": "17O", "quadrupole_coupling_size_MHz": 2.2, "highest_NQR_line_MHz": 0.626}, "O4": {"Vzz_1e21_V_per_m2": -3.51, "asymmetry": 0.62, "isotope": "17O", "quadrupole_coupling_size_MHz": 2.17, "highest_NQR_line_MHz": 0.612}, "O5": {"Vzz_1e21_V_per_m2": -3.45, "asymmetry": 0.96, "isotope": "17O", "quadrupole_coupling_size_MHz": 2.13, "highest_NQR_line_MHz": 0.567}, "O6": {"Vzz_1e21_V_per_m2": 3.13, "asymmetry": 0.99, "isotope": "17O", "quadrupole_coupling_size_MHz": 1.94, "highest_NQR_line_MHz": 0.513}}}, "structure": {"cell": {"a": 5.029, "b": 14.191, "c": 5.734}, "sites": [["Zn", "2a", 0, 0, 0.0753], ["Zn", "2b", 0, 0.5, 0.5899], ["Ta", "4c", 0.0059, 0.3392, 0.0727], ["Nb", "4c", 0.0057, 0.1589, 0.566], ["O", "4c", 0.1628, 0.0792, 0.3651], ["O", "4c", 0.1637, 0.4202, 0.8691], ["O", "4c", 0.1652, 0.7437, 0.3739], ["O", "4c", 0.1701, 0.7548, 0.8752], ["O", "4c", 0.1791, 0.096, 0.8525], ["O", "4c", 0.1792, 0.4039, 0.3563]], "relaxed_in": "r²SCAN", "starting_structure": "a guess, made by putting other elements into another crystal's structure, and relaxing or resizing it with learned potentials"}, "ground_state": {"method": "r²SCAN", "program": "dft", "energy_above_hull_meV_per_atom": 0, "magnetic_order": "none"}, "notes_on_the_results": {"notes": ["By Löwdin's projections, Nb's d orbitals hold 3.02 electrons, and dxy + dx²−y² − (dxz + dyz)/2 − dz² is +0.02, with z along the axis of Vzz. These counts move charge from anions to cations, so they compare only between sites with like neighbours, and to about 0.03 electron. A positive imbalance makes Vzz more positive, but uneven p orbitals, which aren't counted, often outweigh it.", "Where the asymmetry is near 1, Vzz's sign and axis say little."]}, "run_times": {"this_property": ["r²SCAN single point with electric field gradients (36 atoms, 100 k-points): 25 s on 16 vCPUs (AMD EPYC).", "r²SCAN single point (36 atoms, 100 k-points): 32 s on 16 vCPUs (AMD EPYC).", "Together these used 15 vCPU-minutes."]}}